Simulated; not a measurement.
{"formula": "TlHg3Cl7", "space_group": "C2/m", "property": "orbital make-up of the electronic states", "method": {"name": "r²SCAN+rVV10, with Löwdin's projections of the states", "program": "our DFT code", "known_error": "In our tests on 61 crystals, our DFT code and VASP agreed within 0.05 eV on a centre and 1 point on a share nine times in ten, but another choice of orbitals often changes a share by 10 to 60% of itself, and typically moves a centre by 0.1 eV, or by 0.3 for an early metal's d and 0.7 for a metal's p."}, "notes": ["Our DFT code projects the states on free atoms' orbitals, made orthogonal by Löwdin's method, and our own script averages over energy, so counts and shares are approximate.", "A shell's centre is the mean energy of the middle 80% of its filled states, over all its element's atoms, and its marks are the means around their 10% and 90% points. Its count includes its share of the bonds, so a formally empty shell has one too.", "Energies are from the valence-band top, and states are counted down to −17 eV. A shell may have gaps between its marks, so its centre is a mean and needn't be a level. Weight in a distant band can pull a mark far out, and the centre too.", "The shares of the highest filled and the lowest empty state are means over any states that are degenerate with them. Those within 0.3 eV can differ, since a flatter band nearby can outweigh that state.", "These states are calculated without spin–orbit coupling, which would split Hg 5d and Tl 6p.", "The remaining notes are on the crystal's structure and ground state.", "Without spin–orbit coupling, the gap in r²SCAN+rVV10 of a halide of Tl or Pb is typically about 10% too narrow."], "caution": "Some of these results are doubtful; see the notes after them.", "values": {"filled_shells": {"Tl 6s": {"electrons_per_atom": 2.0, "centre_eV": -3.15, "lower_mark_eV": -4.4, "upper_mark_eV": -0.4}, "Tl 6p": {"electrons_per_atom": 0.7, "centre_eV": null, "lower_mark_eV": null, "upper_mark_eV": -1.2}, "Hg 5d": {"electrons_per_atom": 9.9, "centre_eV": -5.77, "lower_mark_eV": -6.5, "upper_mark_eV": -4.2}, "Cl 3p": {"electrons_per_atom": 5.5, "centre_eV": -2.07, "lower_mark_eV": -4.7, "upper_mark_eV": -0.7}}, "shares_within_0.3_eV_of_the_valence_band_top_percent": {"Cl 3p": 70, "Tl 6s": 27, "Hg 5d": 1, "Tl 6p": 1, "the rest": 1}, "shares_within_0.3_eV_of_the_conduction_band_bottom_percent": {"Cl 3p": 33, "Hg 5d": 4, "Tl 6p": 2, "Tl 6s": 1, "the rest": 60}, "shares_of_the_highest_filled_state_percent": {"Cl 3p": 70, "Tl 6s": 28, "Hg 5d": 1, "the rest": 1}, "shares_of_the_lowest_empty_state_percent": {"Cl 3p": 32, "Hg 5d": 5, "Tl 6s": 1, "the rest": 61}}, "structure": {"cell": {"a": 8.617, "b": 10.854, "c": 6.304, "beta": 97.46}, "sites": [["Tl", "2a", 0, 0, 0], ["Hg", "2b", 0, 0.5, 0], ["Hg", "4h", 0, 0.2612, 0.5], ["Cl", "2c", 0, 0, 0.5], ["Cl", "4i", 0.3451, 0, 0.2788], ["Cl", "8j", 0.1608, 0.2808, 0.2232]], "relaxed_in": "r²SCAN+rVV10", "starting_structure": "a calculated one from the Alexandria database"}, "ground_state": {"method": "r²SCAN+rVV10", "program": "our DFT code", "energy_above_hull_meV_per_atom": 22, "magnetic_order": "none"}, "notes_on_the_results": {"notes": ["Part of Tl 6p lies far down, among the s bands, which pull its lower mark down to −14.8 eV, and can pull its centre too, which comes out at −5.26 eV, so neither is given as a value.", "The rest of the states lies in shells that aren't named, such as most elements' outer s, or in no orbital, as between the atoms. At the conduction-band bottom it is so large that the named shells are a poor description. Most metals' empty p shells aren't projected on, so their neighbours' counts and shares take in part of that weight."]}, "run_times": {"this_property": ["Our DFT code, r²SCAN+rVV10 single point with density of states (11 atoms, 4×4×4 k-mesh, 9×9×9 k-mesh for the density of states): 37 s on 16 vCPUs (Intel Xeon)."]}}